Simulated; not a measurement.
{"formula": "Mg2Zn2Al3", "space_group": "C2/m", "property": "plasma frequency and Fermi velocity", "method": {"name": "r²SCAN", "program": "The DFT code and BoltzTraP2 26.3.1", "known_error": "In our tests on 28 metals, its plasma frequencies missed the measured ones by 13% in the median and were mostly too high, most of all in the magnets Fe and FeSn, at 1.7 and 2.6 times the measured."}, "notes": ["BoltzTraP2 interpolated the bands from 1214 irreducible k-points. The sums over the Fermi surface are at 300 K, without spin–orbit coupling. The plasma frequency is Drude's, unscreened. All electrons are taken to have one mean free path λ, which isn't calculated. Correlations that make electrons heavier are left out."], "values": {"plasma_frequency_eV": 7.53, "rms_fermi_velocity_1e5_m_per_s": 10.8, "resistivity_times_mean_free_path_1e-16_ohm_m2": 10.0, "lowest_plasma_frequency_eV": 5.95, "highest_plasma_frequency_eV": 8.31, "resistivity_times_mean_free_path_along_best_axis_1e-16_ohm_m2": 8.47, "resistivity_times_mean_free_path_along_worst_axis_1e-16_ohm_m2": 14.9}, "structure": {"cell": {"a": 9.386, "b": 4.01, "c": 6.646, "beta": 97.97}, "sites": [["Mg", "4i", 0.376, 0, 0.654], ["Zn", "4i", 0.0885, 0, 0.6524], ["Al", "2a", 0, 0, 0], ["Al", "4i", 0.3106, 0, 0.1258]], "relaxed_in": "r²SCAN", "starting_structure": "a calculated one from the Alexandria database"}, "ground_state": {"method": "r²SCAN", "program": "dft", "energy_above_hull_meV_per_atom": 65, "magnetic_order": "none"}, "notes_on_the_results": {"notes": ["The plasma frequency is 8.31 eV along b, 8.09 at 14° from [101] and 5.95 at 6° from [10−1], with a root mean square of 7.53. On their own k-mesh, these sums have 0.33 states per eV and atom at the Fermi level.", "The resistivity times λ is 8.47 × 10⁻¹⁶ Ω m² along b, 8.72 at 15° from [101] and 14.9 at 5° from [10−1], with a harmonic mean of 10.0."]}, "run_times": {"this_property": ["r²SCAN single point with band energies, 5 runs (7 atoms, 400 k-points): from 9 s (bands at 320 k-points) to 13 s (bands at 1,214 k-points) on 16 vCPUs (AMD EPYC), summing to 55 s.", "BoltzTraP2, band interpolation and Boltzmann transport, 3 runs (7 atoms, 5 bands): from 9 s (437 irreducible k-points) to 16 s (1,214 irreducible k-points) on 4 vCPUs (AMD EPYC), summing to 35 s.", "Together these used 17 vCPU-minutes."]}}